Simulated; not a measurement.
{"film": "amorphous HfO₂", "guest": "Ti", "charge": "0", "method": "Plane-wave PAW DFT in our DFT code, at Γ, in fixed periodic cells with one added atom of the guest. Many starts were proposed by a learned potential, and r²SCAN found every structure here, with a cutoff of 330 eV, coarse grids and a held total spin. Energies are single points at those structures, with a free spin and the program's search for lower electronic states, in r²SCAN, r²SCAN+rVV10 and PBEsol at 570 eV, and in HSE06 and DD-PBE0 at 510 eV. (The cutoffs are smooth, and the program's warnings quote their upper ends, 10% higher.) Another method may prefer another site, spin or path than r²SCAN's. DD-PBE0 is PBE0 with 1/ε∞ of exact exchange, here 0.23. A full shell with a wide gap was tested for a magnetic state only in r²SCAN. There is no spin–orbit coupling, and no thermal or zero-point term. A cell's highest filled and lowest empty Kohn–Sham levels are given where they lie at the guest, shifted for its images, which can put them outside the gap.", "cells": "The film is modelled by 6 periodic cells, with no surface, which were chosen from 12 for a low energy and a wide gap. First the learned potential PET-MAD-S 1.6 quenched them from the melt at a median rate of about 70 K/ps, with springs to keep hot anions from pairing. r²SCAN, in an earlier build of our DFT code, then aged each by keeping whichever of over 100 local disturbances lowered it, and r²SCAN+rVV10 relaxed it to zero stress. This record uses 4 of them.", "check_against_measurements": "This film and charge haven't been checked. In the method's main check, which it missed, singly charged ions' barriers in SiO₂ and As₂Se₃ were about a quarter too low. Six looser comparisons were from 56% too low to 31% too high, and four disputed or doubtful measurements were missed by factors of 2 to 9.", "known_errors": "Cells' barriers scatter by a median 21% of their mean. A missed chain leaves a barrier too high, and a missed site too low. Searched twice as hard from another seed, 11 barriers under 2.8 eV moved by a mean of 7% (37% at worst). Higher ones are usually too high: 11 moved by a mean of 12% (39% at worst), mostly downwards. The RPA, at r²SCAN's structures, differed from 113 full shells' barriers by a mean of 4%, and VASP's r²SCAN from 14 barriers by 1%. In cells four times as large, 9 barriers at charge +1 moved by a mean of 1.4%, and 3 other saddles weren't found again. Real films have rarer and deeper traps, and other defects, than a few small cells do.", "film_alone": {"atoms_in_a_cell": {"Hf": 36, "O": 72}, "density_g_per_cm3": 9.71, "r²SCAN_permittivity_at_Γ_as_a_median_of_three_cells": {"static": 19.0, "optical": 4.43}, "gap_at_Γ_eV": {"r²SCAN": 4.46, "r²SCAN+rVV10": 4.43, "PBEsol": 3.91, "HSE06": 5.57, "DD-PBE0": 6.14}}, "definitions": "A cell's barrier is the highest top on the lowest chain of hops found that takes the guest from its lowest site to a site at least 10 Å away, and counts from the lowest site. The search, in r²SCAN, pulled the guest from the low sites in many directions, ran elastic bands between some of them, converged the saddles that mattered, and relaxed to both sides of each. The other methods were run only at the first site and r²SCAN's one or two highest tops, so they can miss their own highest. It's that atom's own barrier, with no field and no other defect. The charge is the whole cell's, and the barrier has no correction for its images. The film's strain energy is that of its atoms as they stand, with the guest taken away, over the untouched film. Its lasting change compares the last site with the first, each emptied and relaxed. Two of the film's atoms count as bonded up to 0.33 Å over their covalent radii's sum, unless both are Si, Ge, B or P and they share two or more N, O or C neighbours. A bond is listed as broken or made only if their distance also changes by over 0.5 Å, and a metal's contacts with metals, Si or Ge aren't listed.", "this_charge's_mean_energy_over_the_stablest_at_mid-gap_eV": {"r²SCAN": 4.8, "HSE06": 5.65}, "methods_spread_percent_of_r²SCAN's": 3, "methods_agree_on_the_cells'_order": false, "rates": {"about": "log₁₀ of the rate a second of such a move, from each method's mean barrier, with an assumed prefactor of 10¹³ a second, no field, and the film and the charge unchanged. An error of 0.2 eV is 1.5 powers of ten at 400 °C.", "100 °C": {"r²SCAN": -27.9, "r²SCAN+rVV10": -28.3, "PBEsol": -27.1, "HSE06": -27.2, "DD-PBE0": -27.7, "r²SCAN's_slowest_and_fastest_cells": [-32.7, -23.9]}, "400 °C": {"r²SCAN": -9.7, "r²SCAN+rVV10": -9.9, "PBEsol": -9.2, "HSE06": -9.3, "DD-PBE0": -9.5, "r²SCAN's_slowest_and_fastest_cells": [-12.3, -7.4]}}, "by_cell": {"cell 1": {"search": "11 paths that a learned potential proposed, 423 pulls and 20 bands met 180 sites and 60 converged saddles, in 16,667 force calls, of which the last 4,207 gained little or nothing.", "r²SCAN": {"lowest_site": {"film's_bonds_changed": "none", "neighbours_Å": "O 1.93, O 1.93, O 2.02, O 2.09, O 2.27, O 2.46", "guest's_Bader_charge_e": 1.37, "cell's_moment_μB": 0, "highest_filled_level": {"over_the_film's_valence_edge_eV": 3.62, "share_on_the_guest": 0.42}, "film's_strain_energy_eV": 2.4, "atoms_within_3.6_Å_of_the_guest_xyz": "O -1.81 0.41 0.51; O -0.21 -1.81 -0.65; O 0.65 1.74 0.79; O 1.83 -0.76 0.67; O 1.40 0.42 -1.73; O -0.23 -1.31 2.07; Hf 0.68 2.26 -1.24; Hf 0.58 -1.31 -2.58; Hf -1.01 1.91 2.04; Hf -2.22 -1.11 1.90; Hf 1.29 -2.82 0.42; Hf 1.61 -0.40 2.69; Hf -2.52 1.69 -0.97; Hf 3.26 -0.07 -0.77; O 2.38 -1.92 -1.49; O 2.89 2.01 -0.42; O 0.32 1.10 3.36"}, "highest_top": {"distance_from_the_lowest_site_Å": 6.6, "film's_bonds_changed_since_then": {"broken": {"Hf–O": 6}, "made": {"Hf–O": 5}}, "neighbours_Å": "O 1.82, O 1.87, O 2.03, O 2.67", "guest's_Bader_charge_e": 1.08, "cell's_moment_μB": 0.0, "guest's_Hirshfeld_moment_μB": 0.12, "lowest_empty_level": {"over_the_film's_valence_edge_eV": 4.02, "share_on_the_guest": 0.45}, "film's_strain_energy_eV": 5.32, "atoms_within_3.6_Å_of_the_guest_xyz": "O -0.80 -1.43 0.80; O -1.37 1.28 0.09; O 1.89 -0.52 -0.54; Hf 0.02 2.33 1.21; O 0.43 1.43 -2.21; Hf -0.51 -2.56 -0.91; Hf 1.17 -0.45 -2.55; Hf 2.70 1.08 0.31; O -2.46 -1.44 -1.29; Hf -2.99 0.60 -1.00; O -1.01 0.05 3.11; O 1.88 -2.09 1.70; O -0.36 -1.63 -2.86; O 0.90 3.25 -0.31; O 1.91 2.01 2.02; O 1.51 -2.72 -1.48; Hf -1.93 -1.65 2.44"}, "hops": [{"top_eV": 2.03, "neighbours_at_the_top_Å": "O 1.90, O 1.95, O 2.22, O 2.45, O 2.49, O 2.73, Hf 2.92", "next_site_eV": 1.12, "neighbours_there_Å": "O 1.93, O 1.94, O 1.97, O 2.23, O 2.70", "guest_moves_Å": 2.3, "film's_largest_move_Å": 0.4}, {"top_eV": 2.24, "neighbours_at_the_top_Å": "O 2.04, O 2.09, O 2.10, O 2.25, O 2.27, O 2.53, O 2.58, Hf 2.79", "next_site_eV": 1.64, "neighbours_there_Å": "O 1.95, O 2.02, O 2.08, O 2.44, O 2.60, Hf 2.69, O 2.75, O 2.77, Hf 2.84", "guest_moves_Å": 3.0, "film's_largest_move_Å": 1.3, "lesser_sites_passed": 3}, {"top_eV": 2.73, "neighbours_at_the_top_Å": "O 1.82, O 1.87, O 2.03, O 2.67", "next_site_eV": 0.97, "neighbours_there_Å": "O 1.89, O 1.97, O 2.08, O 2.17, O 2.17, O 2.54", "guest_moves_Å": 5.7, "film's_largest_move_Å": 1.3, "lesser_sites_passed": 7}, {"top_eV": 0.94, "neighbours_at_the_top_Å": "O 1.97, O 2.00, O 2.12, O 2.19, O 2.31, O 2.36", "next_site_eV": 0.86, "neighbours_there_Å": "O 1.94, O 1.95, O 2.05, O 2.15, O 2.31, Hf 2.64, O 2.70", "guest_moves_Å": 0.2, "film's_largest_move_Å": 0.5}, {"top_eV": 1.1, "neighbours_at_the_top_Å": "O 1.93, O 2.03, O 2.08, O 2.29, O 2.40, O 2.46", "next_site_eV": 0.73, "neighbours_there_Å": "O 2.01, O 2.08, O 2.09, O 2.14, O 2.17, O 2.31", "guest_moves_Å": 0.6, "film's_largest_move_Å": 0.4}, {"top_eV": 1.71, "neighbours_at_the_top_Å": "O 2.02, O 2.19, O 2.21, O 2.31, O 2.35, Hf 2.60, O 2.67, O 2.72", "next_site_eV": 1.34, "neighbours_there_Å": "O 2.05, O 2.05, O 2.08, O 2.21, O 2.25, Hf 2.64, O 2.83", "guest_moves_Å": 1.3, "film's_largest_move_Å": 1.3, "lesser_sites_passed": 1}], "film's_bonds_changed_at_the_end": "none", "lasting_change_in_the_film_eV": 0.0}}, "cell 2": {"search": "9 paths that a learned potential proposed, 349 pulls and 20 bands met 176 sites and 40 converged saddles, in 14,098 force calls, of which the last 5,339 gained little or nothing.", "r²SCAN": {"lowest_site": {"film's_bonds_changed": {"broken": {"Hf–O": 15}, "made": {"Hf–O": 14}}, "neighbours_Å": "O 2.07, O 2.10, O 2.10, O 2.18, O 2.20, O 2.52, Hf 3.50", "guest's_Bader_charge_e": 1.52, "cell's_moment_μB": 2.0, "guest's_Hirshfeld_moment_μB": 1.27, "highest_filled_level": {"over_the_film's_valence_edge_eV": 3.15, "share_on_the_guest": 0.62}, "film's_strain_energy_eV": 2.77, "atoms_within_3.6_Å_of_the_guest_xyz": "O 2.00 0.48 -0.25; O 0.49 0.23 2.03; O -1.50 1.43 0.37; O 0.02 -0.88 -2.00; O -1.51 -1.40 0.77; O 0.30 1.96 -1.56; Hf -2.88 -0.11 -0.11; Hf -1.01 -2.54 -1.11; Hf 0.04 -1.99 2.19; Hf 1.96 -0.13 -2.42; Hf 2.61 0.40 1.97; O 2.21 -1.67 1.83; O -2.56 0.90 -2.02; Hf 2.07 2.62 -0.58; Hf 2.05 -2.84 0.06; Hf -1.54 2.73 -1.66"}, "highest_top": {"distance_from_the_lowest_site_Å": 4.5, "film's_bonds_changed_since_then": {"broken": {"Hf–O": 5}, "made": {"Hf–O": 9}}, "neighbours_Å": "O 2.02, O 2.05, O 2.21, O 2.27, O 2.46, O 2.58, O 2.80", "guest's_Bader_charge_e": 1.63, "cell's_moment_μB": 2.0, "guest's_Hirshfeld_moment_μB": 1.46, "highest_filled_level": {"over_the_film's_valence_edge_eV": 2.69, "share_on_the_guest": 0.73}, "film's_strain_energy_eV": 6.92, "atoms_within_3.6_Å_of_the_guest_xyz": "O -1.28 0.33 1.53; O 0.87 -0.04 -1.85; O -0.56 2.00 -0.74; O 0.87 -1.90 0.89; O -0.71 -2.11 -1.04; O 0.68 1.50 1.98; O -2.77 -0.15 -0.34; Hf -1.14 -2.42 1.02; Hf 1.30 -2.00 -1.67; Hf -1.08 2.47 1.22; Hf 1.44 1.97 -1.76; O 2.73 1.28 -0.25; O 2.98 -1.45 -0.37; Hf -0.38 0.39 3.48"}, "hops": [{"top_eV": 1.12, "neighbours_at_the_top_Å": "O 1.97, O 2.00, O 2.09, O 2.19, O 2.23, Hf 2.71, O 2.78", "next_site_eV": 0.68, "neighbours_there_Å": "O 2.05, O 2.11, O 2.15, O 2.19, O 2.20, O 2.28, O 2.51", "guest_moves_Å": 2.7, "film's_largest_move_Å": 1.2, "lesser_sites_passed": 2}, {"top_eV": 1.12, "neighbours_at_the_top_Å": "O 1.98, O 1.98, O 2.09, O 2.20, O 2.25, Hf 2.67, O 2.77", "next_site_eV": 0.1, "neighbours_there_Å": "O 2.09, O 2.10, O 2.11, O 2.18, O 2.22, O 2.33, Hf 3.63", "guest_moves_Å": 2.6, "film's_largest_move_Å": 1.2, "lesser_sites_passed": 2}, {"top_eV": 3.03, "neighbours_at_the_top_Å": "O 2.02, O 2.05, O 2.21, O 2.27, O 2.46, O 2.58, O 2.80", "next_site_eV": 1.77, "neighbours_there_Å": "O 2.02, O 2.10, O 2.11, O 2.13, O 2.23, O 2.38", "guest_moves_Å": 5.4, "film's_largest_move_Å": 0.8, "lesser_sites_passed": 6}, {"top_eV": 2.73, "neighbours_at_the_top_Å": "O 2.08, O 2.17, O 2.22, O 2.27, O 2.31, O 2.40, Hf 2.57", "next_site_eV": 2.15, "neighbours_there_Å": "O 2.02, O 2.08, O 2.10, O 2.12, O 2.24, O 2.54, Hf 2.66, Hf 2.70", "guest_moves_Å": 2.1, "film's_largest_move_Å": 0.8, "lesser_sites_passed": 1}, {"top_eV": 2.42, "neighbours_at_the_top_Å": "O 1.98, O 2.02, O 2.25, O 2.26, O 2.40, O 2.58, Hf 2.79, O 2.81", "next_site_eV": 0.54, "neighbours_there_Å": "O 2.02, O 2.08, O 2.15, O 2.15, O 2.24, O 2.33, O 2.44", "guest_moves_Å": 3.1, "film's_largest_move_Å": 0.4, "lesser_sites_passed": 2}, {"top_eV": 1.33, "neighbours_at_the_top_Å": "O 1.98, O 2.02, O 2.12, O 2.15, O 2.22, O 2.68, Hf 2.68, O 2.73", "next_site_eV": 1.26, "neighbours_there_Å": "O 1.97, O 2.04, O 2.07, O 2.14, O 2.24, O 2.39", "guest_moves_Å": 1.3, "film's_largest_move_Å": 0.3, "lesser_sites_passed": 1}], "film's_bonds_changed_at_the_end": {"broken": {"Hf–O": 3}, "made": {"Hf–O": 3}}, "lasting_change_in_the_film_eV": -0.05}}, "cell 3": {"search": "6 paths that a learned potential proposed, 207 pulls and 17 bands met 131 sites and 20 converged saddles, in 9,817 force calls, of which the last 4,789 gained little or nothing.", "r²SCAN": {"first_site": {"film's_bonds_changed": "none", "neighbours_Å": "O 2.09, O 2.09, O 2.12, O 2.31", "guest's_Bader_charge_e": 1.26, "cell's_moment_μB": 2.0, "guest's_Hirshfeld_moment_μB": 1.47, "highest_filled_level": {"over_the_film's_valence_edge_eV": 3.27, "share_on_the_guest": 0.7}, "lowest_empty_level": {"over_the_film's_valence_edge_eV": 4.49, "share_on_the_guest": 0.52}, "film's_strain_energy_eV": 2.57, "atoms_within_3.6_Å_of_the_guest_xyz": "O 0.84 0.95 -1.66; O -1.73 -0.23 -1.15; O 0.96 -1.57 1.05; O -1.44 -0.56 1.72; Hf 0.86 2.77 -0.79; Hf -0.96 -1.75 -2.36; Hf -2.35 1.76 -0.99; O -1.64 -2.63 -0.47; Hf -2.89 -1.27 0.47; O 2.69 2.22 0.11; Hf 0.06 -3.47 0.42; Hf 0.22 -1.63 3.09; O 0.62 -3.10 -1.58; O 2.90 -1.89 -0.80; O 0.77 -1.13 -3.29; O -1.18 1.82 2.86"}, "highest_top": {"distance_from_the_lowest_site_Å": 6.0, "film's_bonds_changed_since_then": {"broken": {"Hf–O": 1}, "made": {"Hf–O": 1}}, "neighbours_Å": "O 2.04, O 2.10, O 2.12, O 2.16, Hf 2.64, Hf 2.66, O 2.80", "guest's_Bader_charge_e": 1.0, "cell's_moment_μB": 2.0, "guest's_Hirshfeld_moment_μB": 1.25, "highest_filled_level": {"over_the_film's_valence_edge_eV": 3.87, "share_on_the_guest": 0.65}, "film's_strain_energy_eV": 1.53, "atoms_within_3.6_Å_of_the_guest_xyz": "O -1.00 -1.77 0.15; O 1.65 1.30 -0.09; O -0.50 0.62 -1.96; O 0.97 -0.74 1.78; Hf 1.62 0.55 -2.01; Hf 0.86 1.36 2.12; Hf -1.32 -1.20 2.09; Hf -1.05 -1.72 -1.87; O 0.94 -1.46 -2.20; O -0.66 2.66 1.51; O -2.84 0.10 1.44; O -2.82 -0.63 -1.46; O -0.78 0.62 3.22; O 3.12 -0.81 -1.25"}, "hops": [{"top_eV": 2.84, "neighbours_at_the_top_Å": "O 1.87, O 1.96, O 2.29, O 2.37, Hf 2.62", "next_site_eV": 1.74, "neighbours_there_Å": "O 2.15, O 2.15, O 2.21, O 2.27, O 2.31, O 2.37, O 2.66, Hf 2.67, Hf 2.69", "guest_moves_Å": 4.4, "film's_largest_move_Å": 0.3, "lesser_sites_passed": 2}, {"top_eV": 2.66, "top_is": "the highest point of a pull or a band, as no saddle converged", "neighbours_at_the_top_Å": "O 1.92, O 2.05, O 2.23, O 2.27, O 2.40, Hf 2.58, O 2.62", "next_site_eV": 0.3, "neighbours_there_Å": "O 2.03, O 2.19, O 2.23, O 2.30, O 2.45, Hf 2.77, O 2.84", "guest_moves_Å": 2.8, "film's_largest_move_Å": 0.3, "lesser_sites_passed": 1}, {"top_eV": 2.97, "neighbours_at_the_top_Å": "O 2.04, O 2.10, O 2.12, O 2.16, Hf 2.64, Hf 2.66, O 2.80", "next_site_eV": 1.76, "neighbours_there_Å": "O 2.08, O 2.17, O 2.17, O 2.20, O 2.20, O 2.22, Hf 2.67, Hf 2.71", "guest_moves_Å": 3.5, "film's_largest_move_Å": 1.0, "lesser_sites_passed": 3}, {"top_eV": 2.68, "neighbours_at_the_top_Å": "O 1.99, O 2.03, O 2.11, O 2.12, O 2.32", "next_site_eV": 2.11, "neighbours_there_Å": "O 2.00, O 2.00, O 2.13, O 2.15, O 2.23, Hf 2.65, Hf 2.70", "guest_moves_Å": 1.3, "film's_largest_move_Å": 1.0, "lesser_sites_passed": 2}, {"top_eV": 2.59, "neighbours_at_the_top_Å": "O 1.98, O 2.02, O 2.20, O 2.23, Hf 2.60, O 2.65, O 2.76, O 2.83", "next_site_eV": 0.7, "neighbours_there_Å": "O 1.99, O 2.09, O 2.10, O 2.10, O 2.33, O 2.47, O 2.84", "guest_moves_Å": 1.8, "film's_largest_move_Å": 1.0, "lesser_sites_passed": 2}, {"top_eV": 2.56, "neighbours_at_the_top_Å": "O 2.05, O 2.10, O 2.22, O 2.29, O 2.32, O 2.55, Hf 2.59", "next_site_eV": 2.51, "neighbours_there_Å": "O 2.03, O 2.11, O 2.23, O 2.26, O 2.27, O 2.43, Hf 2.56, Hf 2.69", "guest_moves_Å": 1.6, "film's_largest_move_Å": 0.6, "lesser_sites_passed": 1}], "film's_bonds_changed_at_the_end": {"broken": {"Hf–O": 1}}, "lasting_change_in_the_film_eV": 0.0}}, "cell 4": {"search": "8 paths that a learned potential proposed, 331 pulls and 21 bands met 221 sites and 51 converged saddles, in 17,800 force calls, of which the last 3,935 gained little or nothing.", "r²SCAN": {"first_site": {"film's_bonds_changed": {"broken": {"Hf–O": 12}, "made": {"Hf–O": 14}}, "neighbours_Å": "O 1.98, O 2.02, O 2.02, O 2.10, O 2.13, O 2.31", "guest's_Bader_charge_e": 1.51, "cell's_moment_μB": 2.0, "guest's_Hirshfeld_moment_μB": 0.62, "film's_strain_energy_eV": 6.93, "atoms_within_3.6_Å_of_the_guest_xyz": "O 0.78 -0.38 -1.78; O -1.59 1.21 -0.31; O 0.56 -1.84 0.64; O 1.14 1.66 -0.60; O -1.27 -0.45 1.66; O -1.54 -1.57 -0.71; Hf -0.73 -1.37 -2.59; Hf 1.97 2.01 1.29; Hf -1.39 -2.52 1.15; Hf 2.35 -1.22 1.69; Hf -3.00 0.59 1.08; Hf -0.52 0.68 3.17; Hf 2.72 0.92 -1.86; O 3.48 0.81 0.10"}, "highest_top": {"distance_from_the_lowest_site_Å": 9.4, "film's_bonds_changed_since_then": {"broken": {"Hf–O": 15}, "made": {"Hf–O": 14}}, "neighbours_Å": "O 2.02, O 2.07, O 2.13, O 2.22, O 2.23, O 2.27, Hf 2.49", "guest's_Bader_charge_e": 1.39, "cell's_moment_μB": 0.0, "guest's_Hirshfeld_moment_μB": 0.47, "lowest_empty_level": {"over_the_film's_valence_edge_eV": 4.11, "share_on_the_guest": 0.44}, "film's_strain_energy_eV": 2.87, "atoms_within_3.6_Å_of_the_guest_xyz": "O 0.18 -1.81 0.88; O -1.14 1.15 -1.29; O -0.64 1.10 1.70; O 1.45 1.67 -0.20; O -0.23 -1.12 -1.91; O 2.02 -0.76 -0.69; Hf 1.13 0.51 -2.16; Hf -0.01 -0.63 2.64; O 1.92 0.29 2.12; Hf -2.26 1.78 0.35; Hf 0.95 -2.59 -0.95; Hf 0.78 2.62 1.57; Hf 3.38 0.23 0.50; O -0.87 3.37 0.42"}, "hops": [{"top_eV": 3.3, "top_is": "the highest point of a pull or a band, as no saddle converged", "neighbours_at_the_top_Å": "O 2.02, O 2.02, O 2.12, O 2.20, O 2.27, O 2.60", "next_site_eV": 2.77, "neighbours_there_Å": "O 2.10, O 2.13, O 2.14, O 2.20, O 2.23, O 2.33", "guest_moves_Å": 3.2, "film's_largest_move_Å": 2.1, "lesser_sites_passed": 2}, {"top_eV": 3.24, "neighbours_at_the_top_Å": "O 2.02, O 2.06, O 2.10, O 2.21, O 2.84", "next_site_eV": 1.74, "neighbours_there_Å": "O 2.03, O 2.13, O 2.16, O 2.30, O 2.33, O 2.39", "guest_moves_Å": 1.8, "film's_largest_move_Å": 0.9}, {"top_eV": 2.26, "neighbours_at_the_top_Å": "O 2.00, O 2.01, O 2.07, O 2.39, O 2.45, O 2.71", "next_site_eV": 1.32, "neighbours_there_Å": "O 2.09, O 2.09, O 2.15, O 2.24, O 2.30, O 2.39", "guest_moves_Å": 2.7, "film's_largest_move_Å": 1.3, "lesser_sites_passed": 1}, {"top_eV": 3.22, "neighbours_at_the_top_Å": "O 1.95, O 2.07, O 2.23, O 2.31", "next_site_eV": 0.29, "neighbours_there_Å": "O 2.08, O 2.18, O 2.21, O 2.27, O 2.30, O 2.31, Hf 2.79", "guest_moves_Å": 2.6, "film's_largest_move_Å": 2.0, "lesser_sites_passed": 3}, {"top_eV": 3.1, "neighbours_at_the_top_Å": "O 1.91, O 2.05, O 2.05, O 2.15, O 2.54, Hf 2.62, O 2.80", "next_site_eV": 2.93, "neighbours_there_Å": "O 1.95, O 2.08, O 2.10, O 2.19, O 2.25, O 2.34, Hf 2.58", "guest_moves_Å": 2.3, "film's_largest_move_Å": 0.9, "lesser_sites_passed": 2}, {"top_eV": 3.38, "neighbours_at_the_top_Å": "O 2.02, O 2.07, O 2.13, O 2.22, O 2.23, O 2.27, Hf 2.49", "next_site_eV": 2.91, "neighbours_there_Å": "O 2.04, O 2.10, O 2.10, O 2.14, O 2.15, O 2.25, Hf 2.55, Hf 2.57", "guest_moves_Å": 1.0, "film's_largest_move_Å": 0.9, "lesser_sites_passed": 1}], "film's_bonds_changed_at_the_end": {"broken": {"Hf–O": 13}, "made": {"Hf–O": 10}}, "lasting_change_in_the_film_eV": -1.52}}}, "doubts": ["Some of these results are doubtful; see the notes after them."], "notes_on_the_results": {"doubts": ["At the highest top in cell 2, in r²SCAN, r²SCAN+rVV10, PBEsol, HSE06 and DD-PBE0, an electron lies in the film, away from the guest.", "At the highest top in cell 3, the state in PBEsol and DD-PBE0 has a moment of about 0 μB, but the structure was found with 2.", "At the lowest site in cell 4, in r²SCAN, r²SCAN+rVV10, PBEsol, HSE06 and DD-PBE0, an electron lies in the film, away from the guest.", "At the highest top in cell 4, in r²SCAN, r²SCAN+rVV10, HSE06 and DD-PBE0, an electron lies in the film, away from the guest.", "At the highest top in cell 4, in PBEsol, much of the spin lies in the film, away from the guest.", "At the highest top in cell 4, the state in r²SCAN, r²SCAN+rVV10, HSE06 and DD-PBE0 has a moment of about 0 μB, but the structure was found with 2."]}, "run_times": ["further relaxations at one charge, in r²SCAN at the searches' cutoff, in our DFT code, 4 runs (109 atoms): 107 to 200 s each on one H100.", "a stretch of the search for hops, in r²SCAN at the searches' cutoff, in our DFT code, 8 runs (109 atoms): 505 to 3,910 s each on one H100.", "searches for saddles and their ends with a learned potential, and not DFT, 8 runs (109 atoms): 509 to 767 s each on one shared H100.", "saddles from proposed paths, in r²SCAN at the searches' cutoff, in our DFT code, 4 runs (109 atoms): 361 to 760 s each on one H100.", "bands that could complete a lower chain, in r²SCAN at the searches' cutoff, in our DFT code, 2 runs (109 atoms): 97 to 112 s each on one H100.", "single points in r²SCAN, with the search for lower states, in our DFT code, 14 runs (108 to 109 atoms): 191 to 4,100 s each on 8 vCPUs (AMD EPYC 9755).", "single points in r²SCAN, then r²SCAN+rVV10, then PBEsol, with the search for lower states, in our DFT code, 10 runs (109 atoms): 402 to 1,363 s each on 8 vCPUs (AMD EPYC 9755).", "single points in HSE06, then DD-PBE0, with the search for lower states, in our DFT code, 10 runs (109 atoms): 37 to 82 s each on one H100.", "relaxations of the film with the guest taken out, in r²SCAN at the searches' cutoff, in our DFT code, 4 runs (108 atoms): 320 to 390 s each on 4 vCPUs (AMD EPYC 9755)."]}